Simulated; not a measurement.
{"formula": "LiIn", "space_group": "Fd-3m", "property": "sound speeds, the Debye temperature, and rough estimates of the thermal conductivity", "method": {"name": "Christoffel's equation for sound, starting from the crystal as relaxed in PBE", "program": "dft", "run_in": "PBE", "by_quantity": ["Debye temperature, longitudinal speed of sound, transverse speed of sound: PBE, from the elastic constants"], "in_general": "The elastic constants, from strained cells in the ground state's own method, give the speeds and the Debye temperature. Cahill's model gives the conductivity of a glass, and Slack's formula a rough one for the crystal, with no scattering calculated and the anharmonicity guessed from Poisson's ratio. In our test on 51 measured crystals, with r²SCAN's elastic constants, Slack's was typically off by a factor of 2.6, either way. The ground state's own program gives the stresses. Our own scripts fit the elastic constants to them, and apply the published formulas."}, "structure": {"origin_choice": 2, "cell": {"a": 6.9}, "sites": [["Li", "8a", 0.125, 0.125, 0.125], ["In", "8b", 0.375, 0.375, 0.375]], "relaxed_in": "PBE", "starting_structure": "a measured one from the Crystallography Open Database"}, "values": {"longitudinal_sound_speed_of_a_polycrystal_in_km/s": 3.03, "shear_sound_speed_of_a_polycrystal_in_km/s": 1.36, "Debye_mean_of_the_sound_speeds_in_km/s": 1.29, "highest_sound_speed_in_any_direction_in_km/s": 3.67, "lowest_sound_speed_in_any_direction_in_km/s": 0.48, "acoustic_impedance_of_a_polycrystal_in_MRayl": 14.9, "Debye_temperature_from_the_elastic_constants_in_K": 140, "least_lattice_thermal_conductivity_at_300_K_by_Cahill's_model_in_W/(m_K)": 0.41, "lattice_thermal_conductivity_at_300_K_by_Slack's_formula_in_W/(m_K)": null}, "notes_on_the_results": {"notes": ["Sound, from the elastic constants by the DFT code's PBE: in a polycrystal 3.03 km/s lengthwise and 1.36 in shear, from a bulk modulus of 33.1 GPa, a shear modulus of 9.1 GPa and a density of 4.92 g/cm³. Its acoustic impedance is 14.9 MRayl.", "The three waves' speeds in km/s are 2.65, 2.25 and 2.25 along a. Over all directions they range from 0.48 to 3.67.", "Debye temperature: 140 K, from a mean speed of 1.29 km/s, which is over the single crystal's directions and weights the slowest waves most.", "Cahill's model gives 0.41 W/(m K) at 300 K for the conductivity that its lattice would have as a glass, which is roughly the least that it could have.", "In PBE it is a metal, whose electrons carry and scatter heat, so Slack's estimate is left out."]}, "run_times": {"this_calculation": ["PBE relaxation in a fixed cell for the elastic constants, 2 runs (4 atoms, 15×15×15 k-mesh, 3 steps): 9 to 19 s each on 16 vCPUs (AMD EPYC)."]}}